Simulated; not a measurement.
{"series": "Ions by the loss of NMe3 from MMe(NMe3), in the gas", "what_changes": "the central atom, M", "about": "These values are gathered from the members' own records, and the series may have further members that aren't given here. A pair of members is compared in the methods that have both. The methods disagree on it if two put it in opposite orders, each by more than any stated margin, and it's otherwise too close to tell if one is within that margin. Signs are counted likewise. A percentage is null where the mean size is within the margin. Agreement between methods doesn't show that they're right.", "quantities": [{"quantity": "the threshold at 0 K of dissociative ionisation, in eV", "methods_and_checks": ["A threshold is the least energy that an electron has to bring for the parts at rest, with no barrier or resonance calculated, and a negative one means that the step gives out energy. Single points in PySCF, in a triple-zeta basis with diffuse functions (quadruple zeta for CCSD(T)), on ωB97X-D3(BJ) structures, with a shared spin–orbit shift and, unless the value is vertical, zero-point energy. A member may never have been made. Each ion has the lowest form that any start reached. Other isomers weren't searched for, and may lie lower. The check that follows covers only the members that are marked as within it. On 16 measured thresholds of dissociative ionisation (of halomethanes, three hydrides and three carbonyls), ωB97M-V is off by a mean of 0.25 eV (2.1%), which passes the limit of 3% that was set beforehand, as do its trends."], "members": [{"member": "e⁻ + BMe(NMe3) → BMe⁺ + NMe3 + 2 e⁻", "ωB97M-V": 9.29, "PBE0-D3(BJ)": 9.16, "r²SCAN-D4": 9.02, "B2GP-PLYP-D3(BJ)": 9.15, "CCSD(T)": 9.42}, {"member": "e⁻ + AlMe(NMe3) → AlMe⁺ + NMe3 + 2 e⁻", "ωB97M-V": 8.26, "PBE0-D3(BJ)": 8.23, "r²SCAN-D4": 8.16, "B2GP-PLYP-D3(BJ)": 8.24, "CCSD(T)": 8.44}, {"member": "e⁻ + GaMe(NMe3) → GaMe⁺ + NMe3 + 2 e⁻", "ωB97M-V": 8.26, "PBE0-D3(BJ)": 8.2, "r²SCAN-D4": 8.23, "B2GP-PLYP-D3(BJ)": 8.28, "CCSD(T)": 8.38}, {"member": "e⁻ + InMe(NMe3) → InMe⁺ + NMe3 + 2 e⁻", "ωB97M-V": 7.87, "PBE0-D3(BJ)": 7.76, "r²SCAN-D4": 7.77, "B2GP-PLYP-D3(BJ)": 7.84, "CCSD(T)": 7.93}], "agreement": {"margin": 0.05, "all methods": {"on_each_member's_sign": {"agree": 4, "disagree": 0}, "on_each_pair's_order": {"agree": 5, "disagree": 1}}, "PBE0-D3(BJ) against ωB97M-V": {"on_each_member's_sign": {"agree": 4, "disagree": 0}, "on_each_pair's_order": {"agree": 5, "disagree": 0, "too_close_to_tell": 1}, "mean_difference": -0.0825, "mean_absolute_difference_as_percent_of_the_mean_size": 1.0, "mean_absolute_difference_in_changes_between_members_as_percent_of_their_mean_size": 8.2}, "r²SCAN-D4 against ωB97M-V": {"on_each_member's_sign": {"agree": 4, "disagree": 0}, "on_each_pair's_order": {"agree": 5, "disagree": 0, "too_close_to_tell": 1}, "mean_difference": -0.125, "mean_absolute_difference_as_percent_of_the_mean_size": 1.5, "mean_absolute_difference_in_changes_between_members_as_percent_of_their_mean_size": 16.9}, "B2GP-PLYP-D3(BJ) against ωB97M-V": {"on_each_member's_sign": {"agree": 4, "disagree": 0}, "on_each_pair's_order": {"agree": 5, "disagree": 0, "too_close_to_tell": 1}, "mean_difference": -0.0425, "mean_absolute_difference_as_percent_of_the_mean_size": 0.6, "mean_absolute_difference_in_changes_between_members_as_percent_of_their_mean_size": 11.5}, "CCSD(T) against ωB97M-V": {"on_each_member's_sign": {"agree": 4, "disagree": 0}, "on_each_pair's_order": {"agree": 5, "disagree": 0, "too_close_to_tell": 1}, "mean_difference": 0.123, "mean_absolute_difference_as_percent_of_the_mean_size": 1.5, "mean_absolute_difference_in_changes_between_members_as_percent_of_their_mean_size": 8.7}}}]}